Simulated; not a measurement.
{"material": "amorphous Y₀.₉Mg₀.₁O₁.₄₅ on 4H-SiC", "family": "amorphous insulators on GaN and silicon carbide", "design": {"channel": "4H-SiC", "host": "Y", "guest": "Mg", "share": 0.1, "nitrogen": 0}, "what": "one periodic stack of amorphous Y₀.₉Mg₀.₁O₁.₄₅ and 4H-SiC(0001), with two interfaces", "formula": "Mg4Y34C120H24O67Si120", "method": "Quenched from the melt with the learned potential PET-MAD, and partly relaxed in r²SCAN with the channel's inner planes held. The barriers use this stack's line-up, HSE06 edges for the channel, and dielectric-dependent PBE0 edges for the vibrating glass. The channel is two mirrored halves, whose backs are capped with hydrogen and face each other across a gap.", "check_against_measurements": {"summary": "Barriers for holes were compared with 18 photoemission values from three groups, mostly of simple oxides on GaN. A change of insulator within one group's values was 0.63 eV off, against 1.03 eV for predicting no change, but among the metal oxides alone it was hardly better than predicting no change. Barriers for electrons failed the same check (1.6 eV off, no better than no change), and oxynitrides, the interface's own dipole and the other properties are unchecked.", "properties": {"barrier for holes": {"bar": "missed, with an error in a change of 0.63 eV, where 0.5 was allowed and predicting no change gives 1.03", "least_change_taken_as_resolved": "0.65 eV"}}, "failed": {"barrier for electrons": "an error in a change of 1.63 eV, against a bar of 0.50 and 1.60 for predicting no change"}}, "known_limit": "Against 12 measured cases on GaN and SiC, ten of this method's conduction edges were within about 0.8 eV, as often high as low. MgO's was about 3 eV too low, and that of an oxide of Al and Ti 1.5 eV too high. So a change in the barrier for electrons between insulators was no better than predicting none.", "caveats": ["By our own rule, a cell is partly crystallised if its cations' strongest Bragg peak is over half a perfect crystal's. Glassy ones have 0.15 to 0.4 of it, and some lie between.", "The hybrid's gaps of these glasses can miss those of real films by about 2 eV either way. Silica's is 9.9 eV against a measured 8.9 (Afanas'ev and Stesmans, 2000), and MgO's barriers on GaN are 2.3 eV for holes and 0.1 for electrons, against a measured 1.2 and 2.8 (Supardan and colleagues, 2019)."], "quench_ps": 13.8, "partly_crystallised": false, "strongest_bragg_peak_of_the_cations": 0.332, "barriers_ev": {"electrons": 0.521, "holes": 1.867}, "r2scan_gap_at_one_k_point_ev": 1.786, "largest_force_left_ev_angstrom": 0.106, "structure_from_learned_potential": {"lattice_angstrom": [[9.228, 5.328, 0.0], [-9.228, 5.328, 0.0], [0.0, 0.0, 46.484]], "sites_fractional": [["Si", 0.0045, 0.5047, 0.5897], ["Si", 0.1598, 0.8299, 0.5894], ["Si", 0.9961, 0.0016, 0.5814], ["Si", 0.1661, 0.34, 0.5901], ["Si", 0.3349, 0.6774, 0.5894], ["Si", 0.3231, 0.1591, 0.5906], ["Si", 0.4967, 0.5042, 0.5903], ["Si", 0.6621, 0.8364, 0.5907], ["Si", 0.4994, 0.0051, 0.5917], ["Si", 0.6743, 0.3386, 0.5898], ["Si", 0.827, 0.6714, 0.5911], ["Si", 0.8339, 0.1742, 0.5904], ["C", 0.166, 0.6694, 0.5751], ["C", 0.3294, 0.9986, 0.5768], ["C", 0.1645, 0.1703, 0.5762], ["C", 0.3322, 0.5048, 0.5764], ["C", 0.5018, 0.8412, 0.576], ["C", 0.4969, 0.3319, 0.5786], ["C", 0.6629, 0.6701, 0.5765], ["C", 0.8299, 0.0027, 0.5765], ["C", 0.6659, 0.1696, 0.5762], ["C", 0.8363, 0.5079, 0.5767], ["C", 0.9952, 0.8341, 0.5757], ["C", 0.0004, 0.3367, 0.5759], ["Si", 0.1668, 0.6669, 0.5352], ["Si", 0.3336, 0.9997, 0.5359], ["Si", 0.1672, 0.1681, 0.5347], ["Si", 0.3332, 0.5013, 0.5357], ["Si", 0.5002, 0.8347, 0.5357], ["Si", 0.4996, 0.3327, 0.5364], ["Si", 0.6654, 0.6668, 0.5357], ["Si", 0.8317, 0.0002, 0.5348], ["Si", 0.6662, 0.1671, 0.5358], ["Si", 0.8339, 0.5014, 0.5358], ["Si", 0.9989, 0.8323, 0.5346], ["Si", 0.0001, 0.3345, 0.5355], ["C", 0.1667, 0.5, 0.522], ["C", 0.3333, 0.8333, 0.522], ["C", 0.1667, 1.0, 0.522], ["C", 0.3333, 0.3333, 0.522], ["C", 0.5, 0.6667, 0.522], ["C", 0.5, 0.1667, 0.522], ["C", 0.6667, 0.5, 0.522], ["C", 0.8333, 0.8333, 0.522], ["C", 0.6667, 1.0, 0.522], ["C", 0.8333, 0.3333, 0.522], ["C", 0.0, 0.6667, 0.522], ["C", 0.0, 0.1667, 0.522], ["Si", 0.1667, 0.5, 0.4812], ["Si", 0.3333, 0.8333, 0.4812], ["Si", 0.1667, 1.0, 0.4812], ["Si", 0.3333, 0.3333, 0.4812], ["Si", 0.5, 0.6667, 0.4812], ["Si", 0.5, 0.1667, 0.4812], ["Si", 0.6667, 0.5, 0.4812], ["Si", 0.8333, 0.8333, 0.4812], ["Si", 0.6667, 1.0, 0.4812], ["Si", 0.8333, 0.3333, 0.4812], ["Si", 0.0, 0.6667, 0.4812], ["Si", 0.0, 0.1667, 0.4812], ["C", 0.1667, 0.6667, 0.4676], ["C", 0.3333, 0.0, 0.4676], ["C", 0.1667, 0.1667, 0.4676], ["C", 0.3333, 0.5, 0.4676], ["C", 0.5, 0.8333, 0.4676], ["C", 0.5, 0.3333, 0.4676], ["C", 0.6667, 0.6667, 0.4676], ["C", 0.8333, 0.0, 0.4676], ["C", 0.6667, 0.1667, 0.4676], ["C", 0.8333, 0.5, 0.4676], ["C", 0.0, 0.8333, 0.4676], ["C", 0.0, 0.3333, 0.4676], ["Si", 0.1667, 0.6667, 0.427], ["Si", 0.3333, 0.0, 0.427], ["Si", 0.1667, 0.1667, 0.427], ["Si", 0.3333, 0.5, 0.427], ["Si", 0.5, 0.8333, 0.427], ["Si", 0.5, 0.3333, 0.427], ["Si", 0.6667, 0.6667, 0.427], ["Si", 0.8333, 0.0, 0.427], ["Si", 0.6667, 0.1667, 0.427], ["Si", 0.8333, 0.5, 0.427], ["Si", 0.0, 0.8333, 0.427], ["Si", 0.0, 0.3333, 0.427], ["C", 1.0, 0.5, 0.4136], ["C", 0.1667, 0.8333, 0.4136], ["C", 0.0, 0.0, 0.4136], ["C", 0.1667, 0.3333, 0.4136], ["C", 0.3333, 0.6667, 0.4136], ["C", 0.3333, 0.1667, 0.4136], ["C", 0.5, 0.5, 0.4136], ["C", 0.6667, 0.8333, 0.4136], ["C", 0.5, 1.0, 0.4136], ["C", 0.6667, 0.3333, 0.4136], ["C", 0.8333, 0.6667, 0.4136], ["C", 0.8333, 0.1667, 0.4136], ["Si", 1.0, 0.5, 0.3729], ["Si", 0.1667, 0.8333, 0.3729], ["Si", 0.0, 0.0, 0.3729], ["Si", 0.1667, 0.3333, 0.3729], ["Si", 0.3333, 0.6667, 0.3729], ["Si", 0.3333, 0.1667, 0.3729], ["Si", 0.5, 0.5, 0.3729], ["Si", 0.6667, 0.8333, 0.3729], ["Si", 0.5, 1.0, 0.3729], ["Si", 0.6667, 0.3333, 0.3729], ["Si", 0.8333, 0.6667, 0.3729], ["Si", 0.8333, 0.1667, 0.3729], ["C", 0.1667, 0.6667, 0.3593], ["C", 0.3333, 0.0, 0.3593], ["C", 0.1667, 0.1667, 0.3593], ["C", 0.3333, 0.5, 0.3593], ["C", 0.5, 0.8333, 0.3593], ["C", 0.5, 0.3333, 0.3593], ["C", 0.6667, 0.6667, 0.3593], ["C", 0.8333, 0.0, 0.3593], ["C", 0.6667, 0.1667, 0.3593], ["C", 0.8333, 0.5, 0.3593], ["C", 0.0, 0.8333, 0.3593], ["C", 0.0, 0.3333, 0.3593], ["H", 0.1667, 0.6667, 0.3363], ["H", 0.3333, 0.0, 0.3363], ["H", 0.1667, 0.1667, 0.3363], ["H", 0.3333, 0.5, 0.3363], ["H", 0.5, 0.8333, 0.3363], ["H", 0.5, 0.3333, 0.3363], ["H", 0.6667, 0.6667, 0.3363], ["H", 0.8333, 0.0, 0.3363], ["H", 0.6667, 0.1667, 0.3363], ["H", 0.8333, 0.5, 0.3363], ["H", 0.0, 0.8333, 0.3363], ["H", 0.0, 0.3333, 0.3363], ["Si", 0.0055, 0.5062, 0.9965], ["Si", 0.1708, 0.8381, 0.9996], ["Si", 0.0051, 0.0018, 0.9986], ["Si", 0.1725, 0.3355, 0.9978], ["Si", 0.3359, 0.6672, 0.0002], ["Si", 0.3389, 0.1688, 0.003], ["Si", 0.5022, 0.5032, 0.0013], ["Si", 0.6659, 0.834, 0.0013], ["Si", 0.5011, 0.997, 0.9992], ["Si", 0.6704, 0.3337, 0.9994], ["Si", 0.8351, 0.6717, 0.9984], ["Si", 0.8415, 0.1683, 0.9991], ["C", 0.1694, 0.67, 0.013], ["C", 0.3382, 0.0012, 0.0142], ["C", 0.1689, 0.168, 0.0133], ["C", 0.3345, 0.5003, 0.0141], ["C", 0.5003, 0.8341, 0.0146], ["C", 0.5053, 0.3362, 0.014], ["C", 0.6696, 0.6686, 0.0143], ["C", 0.8381, 0.0008, 0.0134], ["C", 0.6697, 0.1662, 0.0126], ["C", 0.8362, 0.5031, 0.0119], ["C", 0.0024, 0.8354, 0.013], ["C", 0.0057, 0.338, 0.012], ["Si", 0.1666, 0.6669, 0.0535], ["Si", 0.3342, 0.0001, 0.0544], ["Si", 0.1667, 0.1669, 0.054], ["Si", 0.3329, 0.4999, 0.0541], ["Si", 0.4997, 0.8336, 0.0544], ["Si", 0.5008, 0.3335, 0.0545], ["Si", 0.6675, 0.667, 0.0543], ["Si", 0.8347, 0.0004, 0.0538], ["Si", 0.6673, 0.1665, 0.0535], ["Si", 0.8343, 0.5007, 0.0531], ["Si", 0.9999, 0.8334, 0.0536], ["Si", 0.0014, 0.3348, 0.053], ["C", 0.1667, 0.5, 0.0676], ["C", 0.3333, 0.8333, 0.0676], ["C", 0.1667, 1.0, 0.0676], ["C", 0.3333, 0.3333, 0.0676], ["C", 0.5, 0.6667, 0.0676], ["C", 0.5, 0.1667, 0.0676], ["C", 0.6667, 0.5, 0.0676], ["C", 0.8333, 0.8333, 0.0676], ["C", 0.6667, 1.0, 0.0676], ["C", 0.8333, 0.3333, 0.0676], ["C", 0.0, 0.6667, 0.0676], ["C", 0.0, 0.1667, 0.0676], ["Si", 0.1667, 0.5, 0.1083], ["Si", 0.3333, 0.8333, 0.1083], ["Si", 0.1667, 1.0, 0.1083], ["Si", 0.3333, 0.3333, 0.1083], ["Si", 0.5, 0.6667, 0.1083], ["Si", 0.5, 0.1667, 0.1083], ["Si", 0.6667, 0.5, 0.1083], ["Si", 0.8333, 0.8333, 0.1083], ["Si", 0.6667, 1.0, 0.1083], ["Si", 0.8333, 0.3333, 0.1083], ["Si", 0.0, 0.6667, 0.1083], ["Si", 0.0, 0.1667, 0.1083], ["C", 0.1667, 0.6667, 0.1219], ["C", 0.3333, 0.0, 0.1219], ["C", 0.1667, 0.1667, 0.1219], ["C", 0.3333, 0.5, 0.1219], ["C", 0.5, 0.8333, 0.1219], ["C", 0.5, 0.3333, 0.1219], ["C", 0.6667, 0.6667, 0.1219], ["C", 0.8333, 0.0, 0.1219], ["C", 0.6667, 0.1667, 0.1219], ["C", 0.8333, 0.5, 0.1219], ["C", 0.0, 0.8333, 0.1219], ["C", 0.0, 0.3333, 0.1219], ["Si", 0.1667, 0.6667, 0.1625], ["Si", 0.3333, 0.0, 0.1625], ["Si", 0.1667, 0.1667, 0.1625], ["Si", 0.3333, 0.5, 0.1625], ["Si", 0.5, 0.8333, 0.1625], ["Si", 0.5, 0.3333, 0.1625], ["Si", 0.6667, 0.6667, 0.1625], ["Si", 0.8333, 0.0, 0.1625], ["Si", 0.6667, 0.1667, 0.1625], ["Si", 0.8333, 0.5, 0.1625], ["Si", 0.0, 0.8333, 0.1625], ["Si", 0.0, 0.3333, 0.1625], ["C", 1.0, 0.5, 0.1759], ["C", 0.1667, 0.8333, 0.1759], ["C", 0.0, 0.0, 0.1759], ["C", 0.1667, 0.3333, 0.1759], ["C", 0.3333, 0.6667, 0.1759], ["C", 0.3333, 0.1667, 0.1759], ["C", 0.5, 0.5, 0.1759], ["C", 0.6667, 0.8333, 0.1759], ["C", 0.5, 1.0, 0.1759], ["C", 0.6667, 0.3333, 0.1759], ["C", 0.8333, 0.6667, 0.1759], ["C", 0.8333, 0.1667, 0.1759], ["Si", 1.0, 0.5, 0.2167], ["Si", 0.1667, 0.8333, 0.2167], ["Si", 0.0, 0.0, 0.2167], ["Si", 0.1667, 0.3333, 0.2167], ["Si", 0.3333, 0.6667, 0.2167], ["Si", 0.3333, 0.1667, 0.2167], ["Si", 0.5, 0.5, 0.2167], ["Si", 0.6667, 0.8333, 0.2167], ["Si", 0.5, 1.0, 0.2167], ["Si", 0.6667, 0.3333, 0.2167], ["Si", 0.8333, 0.6667, 0.2167], ["Si", 0.8333, 0.1667, 0.2167], ["C", 0.1667, 0.6667, 0.2302], ["C", 0.3333, 0.0, 0.2302], ["C", 0.1667, 0.1667, 0.2302], ["C", 0.3333, 0.5, 0.2302], ["C", 0.5, 0.8333, 0.2302], ["C", 0.5, 0.3333, 0.2302], ["C", 0.6667, 0.6667, 0.2302], ["C", 0.8333, 0.0, 0.2302], ["C", 0.6667, 0.1667, 0.2302], ["C", 0.8333, 0.5, 0.2302], ["C", 0.0, 0.8333, 0.2302], ["C", 0.0, 0.3333, 0.2302], ["H", 0.1667, 0.6667, 0.2533], ["H", 0.3333, 0.0, 0.2533], ["H", 0.1667, 0.1667, 0.2533], ["H", 0.3333, 0.5, 0.2533], ["H", 0.5, 0.8333, 0.2533], ["H", 0.5, 0.3333, 0.2533], ["H", 0.6667, 0.6667, 0.2533], ["H", 0.8333, 0.0, 0.2533], ["H", 0.6667, 0.1667, 0.2533], ["H", 0.8333, 0.5, 0.2533], ["H", 0.0, 0.8333, 0.2533], ["H", 0.0, 0.3333, 0.2533], ["O", 0.029, 0.1339, 0.8025], ["O", 0.4181, 0.6196, 0.6791], ["O", 0.832, 0.1739, 0.6245], ["O", 0.6783, 0.966, 0.9152], ["O", 0.6541, 0.86, 0.6928], ["O", 0.7196, 0.15, 0.7908], ["O", 0.664, 0.3283, 0.9641], ["O", 0.7369, 0.8251, 0.7835], ["Y", 0.9334, 0.2794, 0.8145], ["Y", 0.2603, 0.2172, 0.8255], ["O", 0.5683, 0.5581, 0.7354], ["Y", 0.3551, 0.4479, 0.7102], ["Y", 0.0782, 0.8342, 0.873], ["O", 0.9038, 0.8528, 0.8931], ["O", 0.2965, 0.1441, 0.6259], ["Y", 0.4151, 0.7985, 0.7124], ["Y", 0.8642, 0.4225, 0.8764], ["O", 0.4677, 0.0062, 0.6893], ["Y", 0.713, 0.6893, 0.8712], ["O", 0.5523, 0.0316, 0.8371], ["O", 0.0172, 0.0061, 0.9631], ["Y", 0.8682, 0.5352, 0.6524], ["O", 0.9587, 0.9624, 0.7343], ["O", 0.7007, 0.4876, 0.8898], ["Y", 0.1402, 0.1875, 0.6599], ["Y", 0.3614, 0.1176, 0.7159], ["O", 0.9346, 0.5725, 0.7443], ["Y", 0.5913, 0.9015, 0.8025], ["O", 0.5845, 0.9162, 0.7475], ["Mg", 0.9465, 0.9239, 0.6914], ["Y", 0.5933, 0.2437, 0.8196], ["O", 0.4059, 0.2997, 0.9203], ["Y", 0.5001, 0.3224, 0.6459], ["O", 0.2756, 0.5755, 0.7383], ["O", 0.1547, 0.9753, 0.6872], ["Y", 0.6629, 0.5027, 0.9363], ["O", 0.1838, 0.8619, 0.9651], ["Y", 0.7299, 0.4891, 0.7177], ["Y", 0.8183, 0.8768, 0.9347], ["O", 0.7178, 0.8736, 0.8428], ["Y", 0.6989, 0.0248, 0.6564], ["O", 0.3384, 0.6972, 0.6236], ["O", 0.6744, 0.4371, 0.7882], ["Mg", 0.5196, 0.2891, 0.8876], ["O", 0.653, 0.4927, 0.6732], ["Y", 0.2393, 0.0805, 0.9412], ["Y", 0.9015, 0.5705, 0.7966], ["Y", 0.7018, 0.0439, 0.8703], ["O", 0.8654, 0.4227, 0.6913], ["O", 0.0162, 0.5264, 0.9621], ["Y", 0.3504, 0.4881, 0.9336], ["O", 0.6629, 0.8458, 0.6259], ["O", 0.5037, 0.5017, 0.9667], ["O", 0.577, 0.2655, 0.7345], ["O", 0.2807, 0.922, 0.7439], ["O", 0.8262, 0.6832, 0.9632], ["O", 0.6672, 0.2217, 0.8954], ["Y", 0.043, 0.4655, 0.7207], ["O", 0.4976, 0.5062, 0.6255], ["O", 0.6548, 0.8329, 0.9669], ["O", 0.4975, 0.0121, 0.627], ["O", 0.3139, 0.4148, 0.7967], ["Y", 0.1712, 0.7004, 0.9315], ["Y", 0.714, 0.8035, 0.7376], ["O", 0.3421, 0.6657, 0.9654], ["Y", 0.0652, 0.1663, 0.7558], ["O", 0.0385, 0.6274, 0.8918], ["O", 0.017, 0.5058, 0.6248], ["O", 0.1927, 0.6989, 0.685], ["Y", 0.0493, 0.8035, 0.7336], ["Mg", 0.5069, 0.8055, 0.9373], ["O", 0.1403, 0.3629, 0.6882], ["O", 0.3576, 0.2733, 0.6824], ["O", 0.4554, 0.2877, 0.8493], ["Y", 0.4722, 0.3899, 0.7708], ["Y", 0.635, 0.6849, 0.6602], ["O", 0.8208, 0.3984, 0.8315], ["Y", 0.9143, 0.8912, 0.8135], ["O", 0.8182, 0.6798, 0.626], ["O", 0.3387, 0.6659, 0.9128], ["O", 0.9321, 0.2536, 0.742], ["Y", 0.266, 0.9215, 0.7933], ["O", 0.9176, 0.0378, 0.6645], ["O", 0.4956, 0.9871, 0.9639], ["O", 0.1559, 0.9774, 0.8332], ["Y", 0.2809, 0.9046, 0.6573], ["O", 0.6954, 0.3519, 0.625], ["O", 0.6149, 0.6657, 0.9166], ["Y", 0.6966, 0.1517, 0.7454], ["O", 0.8821, 0.7024, 0.8391], ["O", 0.9094, 0.2382, 0.8609], ["Mg", 0.2615, 0.5703, 0.7835], ["O", 0.1719, 0.3417, 0.6252], ["O", 0.8469, 0.1638, 0.9645], ["Y", 0.6774, 0.1493, 0.9392], ["O", 0.8457, 0.7243, 0.7031], ["O", 0.3569, 0.7771, 0.7968], ["O", 0.1317, 0.8146, 0.6234], ["O", 0.2235, 0.9345, 0.9092], ["O", 0.3824, 0.1667, 0.7937], ["O", 0.1898, 0.3323, 0.9633], ["Y", 0.2088, 0.5381, 0.6542], ["O", 0.032, 0.8115, 0.782], ["O", 0.0569, 0.4874, 0.7945], ["O", 0.2838, 0.2538, 0.7402]]}, "structure_after_r2scan": {"lattice_angstrom": [[9.228, 5.328, 0.0], [-9.228, 5.328, 0.0], [0.0, 0.0, 46.484]], "sites_fractional": [["Si", 0.0046, 0.503, 0.5904], ["Si", 0.161, 0.831, 0.5895], ["Si", 0.9961, 0.9992, 0.582], ["Si", 0.1643, 0.3348, 0.59], ["Si", 0.3336, 0.6749, 0.5905], ["Si", 0.3252, 0.1592, 0.5891], ["Si", 0.4951, 0.4966, 0.5904], ["Si", 0.6616, 0.8321, 0.5907], ["Si", 0.4989, 0.0047, 0.5917], ["Si", 0.6778, 0.3381, 0.5894], ["Si", 0.8269, 0.6669, 0.5912], ["Si", 0.8331, 0.1699, 0.5905], ["C", 0.1664, 0.6685, 0.5757], ["C", 0.3299, 0.9976, 0.5762], ["C", 0.1639, 0.1678, 0.5755], ["C", 0.3317, 0.5026, 0.5771], ["C", 0.5005, 0.8384, 0.5768], ["C", 0.4991, 0.3301, 0.5775], ["C", 0.6617, 0.6655, 0.5768], ["C", 0.8293, 0.9994, 0.5764], ["C", 0.6665, 0.1673, 0.5762], ["C", 0.8384, 0.5067, 0.5763], ["C", 0.9947, 0.8318, 0.5759], ["C", 0.9993, 0.3343, 0.5762], ["Si", 0.167, 0.6668, 0.5356], ["Si", 0.3337, 0.9992, 0.5357], ["Si", 0.1666, 0.1673, 0.5345], ["Si", 0.3329, 0.5013, 0.5361], ["Si", 0.4997, 0.8341, 0.5361], ["Si", 0.5003, 0.3323, 0.5361], ["Si", 0.6652, 0.6659, 0.536], ["Si", 0.8318, 0.9996, 0.5349], ["Si", 0.6663, 0.1667, 0.5359], ["Si", 0.8345, 0.5013, 0.5358], ["Si", 0.9988, 0.832, 0.5348], ["Si", 0.9998, 0.3342, 0.5358], ["C", 0.1667, 0.5, 0.522], ["C", 0.3333, 0.8333, 0.522], ["C", 0.1667, 1.0, 0.522], ["C", 0.3333, 0.3333, 0.522], ["C", 0.5, 0.6667, 0.522], ["C", 0.5, 0.1667, 0.522], ["C", 0.6667, 0.5, 0.522], ["C", 0.8333, 0.8333, 0.522], ["C", 0.6667, 1.0, 0.522], ["C", 0.8333, 0.3333, 0.522], ["C", 0.0, 0.6667, 0.522], ["C", 0.0, 0.1667, 0.522], ["Si", 0.1667, 0.5, 0.4812], ["Si", 0.3333, 0.8333, 0.4812], ["Si", 0.1667, 1.0, 0.4812], ["Si", 0.3333, 0.3333, 0.4812], ["Si", 0.5, 0.6667, 0.4812], ["Si", 0.5, 0.1667, 0.4812], ["Si", 0.6667, 0.5, 0.4812], ["Si", 0.8333, 0.8333, 0.4812], ["Si", 0.6667, 1.0, 0.4812], ["Si", 0.8333, 0.3333, 0.4812], ["Si", 0.0, 0.6667, 0.4812], ["Si", 0.0, 0.1667, 0.4812], ["C", 0.1667, 0.6667, 0.4676], ["C", 0.3333, 0.0, 0.4676], ["C", 0.1667, 0.1667, 0.4676], ["C", 0.3333, 0.5, 0.4676], ["C", 0.5, 0.8333, 0.4676], ["C", 0.5, 0.3333, 0.4676], ["C", 0.6667, 0.6667, 0.4676], ["C", 0.8333, 0.0, 0.4676], ["C", 0.6667, 0.1667, 0.4676], ["C", 0.8333, 0.5, 0.4676], ["C", 0.0, 0.8333, 0.4676], ["C", 0.0, 0.3333, 0.4676], ["Si", 0.1667, 0.6667, 0.427], ["Si", 0.3333, 0.0, 0.427], ["Si", 0.1667, 0.1667, 0.427], ["Si", 0.3333, 0.5, 0.427], ["Si", 0.5, 0.8333, 0.427], ["Si", 0.5, 0.3333, 0.427], ["Si", 0.6667, 0.6667, 0.427], ["Si", 0.8333, 0.0, 0.427], ["Si", 0.6667, 0.1667, 0.427], ["Si", 0.8333, 0.5, 0.427], ["Si", 0.0, 0.8333, 0.427], ["Si", 0.0, 0.3333, 0.427], ["C", 1.0, 0.5, 0.4136], ["C", 0.1667, 0.8333, 0.4136], ["C", 0.0, 0.0, 0.4136], ["C", 0.1667, 0.3333, 0.4136], ["C", 0.3333, 0.6667, 0.4136], ["C", 0.3333, 0.1667, 0.4136], ["C", 0.5, 0.5, 0.4136], ["C", 0.6667, 0.8333, 0.4136], ["C", 0.5, 1.0, 0.4136], ["C", 0.6667, 0.3333, 0.4136], ["C", 0.8333, 0.6667, 0.4136], ["C", 0.8333, 0.1667, 0.4136], ["Si", 1.0, 0.5, 0.3729], ["Si", 0.1667, 0.8333, 0.3729], ["Si", 0.0, 0.0, 0.3729], ["Si", 0.1667, 0.3333, 0.3729], ["Si", 0.3333, 0.6667, 0.3729], ["Si", 0.3333, 0.1667, 0.3729], ["Si", 0.5, 0.5, 0.3729], ["Si", 0.6667, 0.8333, 0.3729], ["Si", 0.5, 1.0, 0.3729], ["Si", 0.6667, 0.3333, 0.3729], ["Si", 0.8333, 0.6667, 0.3729], ["Si", 0.8333, 0.1667, 0.3729], ["C", 0.1667, 0.6667, 0.3593], ["C", 0.3333, 0.0, 0.3593], ["C", 0.1667, 0.1667, 0.3593], ["C", 0.3333, 0.5, 0.3593], ["C", 0.5, 0.8333, 0.3593], ["C", 0.5, 0.3333, 0.3593], ["C", 0.6667, 0.6667, 0.3593], ["C", 0.8333, 0.0, 0.3593], ["C", 0.6667, 0.1667, 0.3593], ["C", 0.8333, 0.5, 0.3593], ["C", 0.0, 0.8333, 0.3593], ["C", 0.0, 0.3333, 0.3593], ["H", 0.1667, 0.6667, 0.3363], ["H", 0.3333, 0.0, 0.3363], ["H", 0.1667, 0.1667, 0.3363], ["H", 0.3333, 0.5, 0.3363], ["H", 0.5, 0.8333, 0.3363], ["H", 0.5, 0.3333, 0.3363], ["H", 0.6667, 0.6667, 0.3363], ["H", 0.8333, 0.0, 0.3363], ["H", 0.6667, 0.1667, 0.3363], ["H", 0.8333, 0.5, 0.3363], ["H", 0.0, 0.8333, 0.3363], ["H", 0.0, 0.3333, 0.3363], ["Si", 0.0021, 0.4994, 0.9973], ["Si", 0.162, 0.8236, 0.0003], ["Si", 0.0068, 0.9975, 0.9983], ["Si", 0.1679, 0.3347, 0.999], ["Si", 0.3365, 0.6685, 0.9992], ["Si", 0.3346, 0.1681, 0.009], ["Si", 0.4996, 0.5003, 0.0], ["Si", 0.6657, 0.8326, 0.0003], ["Si", 0.4963, 0.9995, 0.9993], ["Si", 0.6712, 0.3287, 0.9989], ["Si", 0.8331, 0.6678, 0.9989], ["Si", 0.8393, 0.1638, 0.9989], ["C", 0.1677, 0.6631, 0.0136], ["C", 0.3299, 0.9974, 0.0137], ["C", 0.1668, 0.1669, 0.0136], ["C", 0.3343, 0.4999, 0.0132], ["C", 0.5003, 0.836, 0.0135], ["C", 0.5044, 0.3336, 0.0133], ["C", 0.6661, 0.6653, 0.0135], ["C", 0.8386, 0.9976, 0.0127], ["C", 0.668, 0.1629, 0.0127], ["C", 0.834, 0.4995, 0.0119], ["C", 0.0002, 0.8308, 0.0133], ["C", 0.0013, 0.3331, 0.0126], ["Si", 0.1661, 0.665, 0.0537], ["Si", 0.3325, 0.9986, 0.0551], ["Si", 0.1653, 0.1664, 0.0549], ["Si", 0.3332, 0.5008, 0.0537], ["Si", 0.5003, 0.8341, 0.0538], ["Si", 0.5018, 0.3344, 0.0549], ["Si", 0.6665, 0.6666, 0.0539], ["Si", 0.8345, 0.9992, 0.0534], ["Si", 0.6677, 0.1658, 0.0535], ["Si", 0.834, 0.4999, 0.0531], ["Si", 0.9989, 0.832, 0.0538], ["Si", 0.0004, 0.3341, 0.0533], ["C", 0.1667, 0.5, 0.0676], ["C", 0.3333, 0.8333, 0.0676], ["C", 0.1667, 1.0, 0.0676], ["C", 0.3333, 0.3333, 0.0676], ["C", 0.5, 0.6667, 0.0676], ["C", 0.5, 0.1667, 0.0676], ["C", 0.6667, 0.5, 0.0676], ["C", 0.8333, 0.8333, 0.0676], ["C", 0.6667, 1.0, 0.0676], ["C", 0.8333, 0.3333, 0.0676], ["C", 0.0, 0.6667, 0.0676], ["C", 0.0, 0.1667, 0.0676], ["Si", 0.1667, 0.5, 0.1083], ["Si", 0.3333, 0.8333, 0.1083], ["Si", 0.1667, 1.0, 0.1083], ["Si", 0.3333, 0.3333, 0.1083], ["Si", 0.5, 0.6667, 0.1083], ["Si", 0.5, 0.1667, 0.1083], ["Si", 0.6667, 0.5, 0.1083], ["Si", 0.8333, 0.8333, 0.1083], ["Si", 0.6667, 1.0, 0.1083], ["Si", 0.8333, 0.3333, 0.1083], ["Si", 0.0, 0.6667, 0.1083], ["Si", 0.0, 0.1667, 0.1083], ["C", 0.1667, 0.6667, 0.1219], ["C", 0.3333, 0.0, 0.1219], ["C", 0.1667, 0.1667, 0.1219], ["C", 0.3333, 0.5, 0.1219], ["C", 0.5, 0.8333, 0.1219], ["C", 0.5, 0.3333, 0.1219], ["C", 0.6667, 0.6667, 0.1219], ["C", 0.8333, 0.0, 0.1219], ["C", 0.6667, 0.1667, 0.1219], ["C", 0.8333, 0.5, 0.1219], ["C", 0.0, 0.8333, 0.1219], ["C", 0.0, 0.3333, 0.1219], ["Si", 0.1667, 0.6667, 0.1625], ["Si", 0.3333, 0.0, 0.1625], ["Si", 0.1667, 0.1667, 0.1625], ["Si", 0.3333, 0.5, 0.1625], ["Si", 0.5, 0.8333, 0.1625], ["Si", 0.5, 0.3333, 0.1625], ["Si", 0.6667, 0.6667, 0.1625], ["Si", 0.8333, 0.0, 0.1625], ["Si", 0.6667, 0.1667, 0.1625], ["Si", 0.8333, 0.5, 0.1625], ["Si", 0.0, 0.8333, 0.1625], ["Si", 0.0, 0.3333, 0.1625], ["C", 1.0, 0.5, 0.1759], ["C", 0.1667, 0.8333, 0.1759], ["C", 0.0, 0.0, 0.1759], ["C", 0.1667, 0.3333, 0.1759], ["C", 0.3333, 0.6667, 0.1759], ["C", 0.3333, 0.1667, 0.1759], ["C", 0.5, 0.5, 0.1759], ["C", 0.6667, 0.8333, 0.1759], ["C", 0.5, 1.0, 0.1759], ["C", 0.6667, 0.3333, 0.1759], ["C", 0.8333, 0.6667, 0.1759], ["C", 0.8333, 0.1667, 0.1759], ["Si", 1.0, 0.5, 0.2167], ["Si", 0.1667, 0.8333, 0.2167], ["Si", 0.0, 0.0, 0.2167], ["Si", 0.1667, 0.3333, 0.2167], ["Si", 0.3333, 0.6667, 0.2167], ["Si", 0.3333, 0.1667, 0.2167], ["Si", 0.5, 0.5, 0.2167], ["Si", 0.6667, 0.8333, 0.2167], ["Si", 0.5, 1.0, 0.2167], ["Si", 0.6667, 0.3333, 0.2167], ["Si", 0.8333, 0.6667, 0.2167], ["Si", 0.8333, 0.1667, 0.2167], ["C", 0.1667, 0.6667, 0.2302], ["C", 0.3333, 0.0, 0.2302], ["C", 0.1667, 0.1667, 0.2302], ["C", 0.3333, 0.5, 0.2302], ["C", 0.5, 0.8333, 0.2302], ["C", 0.5, 0.3333, 0.2302], ["C", 0.6667, 0.6667, 0.2302], ["C", 0.8333, 0.0, 0.2302], ["C", 0.6667, 0.1667, 0.2302], ["C", 0.8333, 0.5, 0.2302], ["C", 0.0, 0.8333, 0.2302], ["C", 0.0, 0.3333, 0.2302], ["H", 0.1667, 0.6667, 0.2533], ["H", 0.3333, 0.0, 0.2533], ["H", 0.1667, 0.1667, 0.2533], ["H", 0.3333, 0.5, 0.2533], ["H", 0.5, 0.8333, 0.2533], ["H", 0.5, 0.3333, 0.2533], ["H", 0.6667, 0.6667, 0.2533], ["H", 0.8333, 0.0, 0.2533], ["H", 0.6667, 0.1667, 0.2533], ["H", 0.8333, 0.5, 0.2533], ["H", 0.0, 0.8333, 0.2533], ["H", 0.0, 0.3333, 0.2533], ["O", 0.0275, 0.0937, 0.801], ["O", 0.4159, 0.6061, 0.6816], ["O", 0.8311, 0.1627, 0.6247], ["O", 0.6724, 0.9363, 0.9146], ["O", 0.7087, 0.8357, 0.6906], ["O", 0.7127, 0.1071, 0.789], ["O", 0.6661, 0.3179, 0.9637], ["O", 0.7413, 0.7982, 0.7827], ["Y", 0.9247, 0.2327, 0.8138], ["Y", 0.2585, 0.1768, 0.8241], ["O", 0.5692, 0.5238, 0.7351], ["Y", 0.355, 0.4186, 0.7096], ["Y", 0.082, 0.7959, 0.8728], ["O", 0.9186, 0.829, 0.8941], ["O", 0.3008, 0.1474, 0.6241], ["Y", 0.3808, 0.756, 0.7174], ["Y", 0.862, 0.3888, 0.8752], ["O", 0.4646, 0.964, 0.6915], ["Y", 0.7234, 0.666, 0.8718], ["O", 0.5519, 0.9921, 0.836], ["O", 0.0338, 0.9992, 0.9632], ["Y", 0.8769, 0.5374, 0.6555], ["O", 0.9535, 0.9107, 0.7323], ["O", 0.7001, 0.4584, 0.8907], ["Y", 0.154, 0.1657, 0.6578], ["Y", 0.3528, 0.08, 0.7144], ["O", 0.9252, 0.527, 0.7433], ["Y", 0.5888, 0.8614, 0.8022], ["O", 0.5767, 0.8712, 0.746], ["Mg", 0.9347, 0.8826, 0.688], ["Y", 0.5884, 0.2024, 0.8188], ["O", 0.3993, 0.2514, 0.9205], ["Y", 0.508, 0.2954, 0.6455], ["O", 0.2597, 0.5278, 0.7387], ["O", 0.1606, 0.9433, 0.6862], ["Y", 0.6766, 0.4943, 0.9369], ["O", 0.1695, 0.8228, 0.9656], ["Y", 0.7233, 0.4481, 0.7163], ["Y", 0.834, 0.868, 0.9351], ["O", 0.72, 0.8391, 0.8426], ["Y", 0.7284, 0.0119, 0.6577], ["O", 0.333, 0.692, 0.6255], ["O", 0.6697, 0.3948, 0.7876], ["Mg", 0.5218, 0.2606, 0.8874], ["O", 0.6444, 0.4714, 0.6734], ["Y", 0.2695, 0.0244, 0.9418], ["Y", 0.8986, 0.5256, 0.7945], ["Y", 0.6985, 0.0087, 0.8699], ["O", 0.8501, 0.3764, 0.6895], ["O", 0.0097, 0.5083, 0.9627], ["Y", 0.3272, 0.4135, 0.9319], ["O", 0.6609, 0.8347, 0.626], ["O", 0.4991, 0.4887, 0.9649], ["O", 0.5688, 0.2284, 0.7339], ["O", 0.2785, 0.8765, 0.7428], ["O", 0.8283, 0.6787, 0.9635], ["O", 0.664, 0.1882, 0.894], ["Y", 0.0287, 0.416, 0.7189], ["O", 0.4898, 0.4823, 0.6256], ["O", 0.6595, 0.8303, 0.9657], ["O", 0.493, 0.0137, 0.627], ["O", 0.3182, 0.3761, 0.7966], ["Y", 0.1743, 0.6577, 0.9319], ["Y", 0.7081, 0.7673, 0.737], ["O", 0.3478, 0.6766, 0.9646], ["Y", 0.0523, 0.1166, 0.7536], ["O", 0.0379, 0.5889, 0.8916], ["O", 0.0208, 0.5064, 0.6255], ["O", 0.1704, 0.656, 0.687], ["Y", 0.0475, 0.7586, 0.7298], ["Mg", 0.513, 0.7396, 0.9334], ["O", 0.1435, 0.3356, 0.6869], ["O", 0.3639, 0.2461, 0.6825], ["O", 0.4515, 0.2447, 0.8489], ["Y", 0.4685, 0.346, 0.7694], ["Y", 0.6246, 0.6582, 0.658], ["O", 0.8166, 0.3571, 0.8303], ["Y", 0.916, 0.8505, 0.8127], ["O", 0.817, 0.6682, 0.6262], ["O", 0.3282, 0.5937, 0.9127], ["O", 0.9152, 0.1978, 0.7382], ["Y", 0.2597, 0.8765, 0.7924], ["O", 0.9358, 0.0178, 0.6605], ["O", 0.4721, 0.01, 0.9642], ["O", 0.1546, 0.9365, 0.8323], ["Y", 0.2925, 0.8678, 0.6561], ["O", 0.7058, 0.3535, 0.624], ["O", 0.634, 0.6562, 0.9161], ["Y", 0.6825, 0.1068, 0.7434], ["O", 0.8857, 0.6671, 0.8404], ["O", 0.9055, 0.2014, 0.8607], ["Mg", 0.2554, 0.5229, 0.7833], ["O", 0.1674, 0.3278, 0.625], ["O", 0.8422, 0.1555, 0.9643], ["Y", 0.6679, 0.1178, 0.9382], ["O", 0.8784, 0.6772, 0.6957], ["O", 0.3534, 0.734, 0.7952], ["O", 0.139, 0.8232, 0.6237], ["O", 0.2399, 0.8858, 0.9087], ["O", 0.3786, 0.1227, 0.7926], ["O", 0.1751, 0.3243, 0.9646], ["Y", 0.2042, 0.5122, 0.6542], ["O", 0.0283, 0.7666, 0.781], ["O", 0.0489, 0.4366, 0.793], ["O", 0.2737, 0.2154, 0.7391]]}, "definitions": "The barrier for holes is the channel's valence edge less the insulator's, and that for electrons is the insulator's conduction edge less the channel's. By our own rule, the glass's valence edge passes over one filled level for every 20 anions, which in oxides usually puts it 0.2 to 0.7 eV under the highest, and with nitrogen can put it further. Its conduction edge passes over up to as many empty levels that are spread over fewer than ten atoms.", "run_times": ["r²SCAN and HSE06 on the channel's crystal (8 atoms): 8 s on 16 vCPUs (Intel Xeon).", "melt, quench and vibrations of the glass with PET-MAD, 6 runs (98 atoms): 1,147 to 1,421 s each on 4 vCPUs (AMD EPYC, Intel Xeon).", "r²SCAN relaxation of the glass in the DFT code, 6 runs (98 atoms): 162 to 300 s each on 16 vCPUs (AMD EPYC, Intel Xeon).", "levels of the glass in the DFT code, once with HSE06 and twice with dielectric-dependent PBE0, 6 runs (98 atoms): 188 to 278 s each on 16 vCPUs (AMD EPYC).", "melt and quench of the insulator on the channel with PET-MAD, 10 runs (273 atoms): 613 to 1,813 s each on 16 vCPUs (AMD EPYC, Intel Xeon).", "r²SCAN relaxation of the stack in the DFT code, 10 runs (369 atoms): 160 to 442 s each on 16 vCPUs (AMD EPYC, Intel Xeon)."]}